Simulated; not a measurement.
{"formula": "Ta5VC6", "space_group": "C2/m", "property": "relaxed structure and formation energy", "method": {"name": "r²SCAN", "program": "dft", "known_error": "On magnetic metals in our tests, it missed measured formation enthalpies by 0.08 eV per atom and volumes by 2% on average. Its competing phases and elements may have used any of our builds. Put on one zero, their energies agreed within 0.13 meV per atom in nine of ten, but about one magnetic run in fifty ended in another state."}, "notes": ["A learned potential took the relaxation's first steps, and DFT finished it. No distortion of lower symmetry was looked for, except any that an order of spins or orbitals brings, so the crystal may be unstable against one.", "The values with spin–orbit coupling rest on a further run, with no atom moved and the spins started along c. All the others leave it out.", "The hull is built from a list of measured and predicted phases of these elements, in the same method. Most of those were relaxed by a learned potential and then loosely by DFT, which in a few left the potential's cell as it was.", "In our tests the cohesive energies of 22 transition metals missed by 0.4 eV per atom on average, and a compound carries its elements' errors in proportion.", "The states at the Fermi level are averaged over about 0.1 eV.", "A label such as Ta1 counts that element's sites, in the structure's order.", "The formation energy is relative to bcc Ta, bcc V and graphite.", "Our list of phases has no other structure of this formula, so none was compared.", "r²SCAN can give a metal moments that are too large, or that the real one lacks, and can choose the wrong order."], "structure": {"cell": {"a": 5.424, "b": 9.405, "c": 5.418, "beta": 109.38}, "sites": [["Ta", "2a", 0, 0, 0], ["Ta", "4g", 0, 0.337, 0], ["Ta", "4h", 0, 0.1658, 0.5], ["V", "2d", 0, 0.5, 0.5], ["C", "4i", 0.2518, 0, 0.7478], ["C", "8j", 0.2488, 0.3339, 0.7489]], "relaxed_in": "r²SCAN", "before_relaxation": {"source": "a calculated one from the Alexandria database", "space_group": "C2/m", "cell": {"a": 5.433, "b": 9.435, "c": 5.439, "beta": 109.53}, "sites": [["Ta", "2a", 0, 0, 0], ["Ta", "4g", 0, 0.3355, 0], ["Ta", "4h", 0, 0.1663, 0.5], ["V", "2d", 0, 0.5, 0.5], ["C", "4i", 0.2531, 0, 0.748], ["C", "8j", 0.2469, 0.3348, 0.747]]}}, "values": {"formation_energy_eV_per_atom": -0.656, "energy_above_hull_meV_per_atom": 19, "cohesive_energy_eV_per_atom": 8.17, "band_gap_eV": 0.0, "states_at_fermi_level_per_eV_per_atom": 0.3, "unenhanced_sommerfeld_coefficient_mJ_per_K2_per_mol_of_atoms": 0.7, "density_g_per_cm3": 13.09, "volume_Å3_per_atom": 10.86, "magnetic_order": "antiferromagnetic", "kind_of_order_is_decided_in_this_method": true, "net_moment_μB_per_formula_unit": 0.0, "formation_energy_with_spin_orbit_eV_per_atom": -0.649, "band_gap_with_spin_orbit_eV": 0.0, "states_at_fermi_level_with_spin_orbit_per_eV_per_atom": 0.3, "dimensions_of_bonding": 3, "is_polar": false, "nearest_neighbours_Å": {"Ta–C": 2.19, "V–C": 2.19}, "neighbours": {"Ta1": "6 C (4 at 2.22 and 2 at 2.23 Å), 10 Ta (4 at 3.12, 4 at 3.13 and 2 at 3.17 Å) and 2 V at 3.13 Å [TaC₆ octahedron]", "Ta2": "6 C (2 at 2.19, 2 at 2.21 and 2 at 2.25 Å), 10 Ta at 3.07 to 3.17 Å and 2 V at 3.11 Å [TaC₆ octahedron]", "Ta3": "6 C (4 at 2.21 and 2 at 2.22 Å), 9 Ta at 3.12 to 3.15 Å and 3 V (2 at 3.13 and 1 at 3.14 Å) [TaC₆ octahedron]", "V": "6 C (2 at 2.19 and 4 at 2.21 Å) and 12 Ta (4 at 3.11, 6 at 3.13 and 2 at 3.14 Å) [VC₆ octahedron]", "C1": "5 Ta (2 at 2.19, 2 at 2.21 and 1 at 2.23 Å) and 1 V at 2.19 Å", "C2": "1 V at 2.21 Å and 5 Ta (2 at 2.21, 2 at 2.22 and 1 at 2.25 Å)"}, "lowest_mixture_of_other_formulas": [{"formula": "TaC", "space_group": "Fm-3m", "share_of_atoms": 0.833, "formation_energy_eV_per_atom": -0.688, "structure_is_from": "the Materials Project"}, {"formula": "V6C5", "space_group": "P3_112", "share_of_atoms": 0.153, "formation_energy_eV_per_atom": -0.662, "structure_is_from": "the Materials Project"}, {"formula": "C", "share_of_atoms": 0.014}], "energy_above_that_mixture_meV_per_atom": 19}, "notes_on_the_results": {"notes": ["Through their 6 C, Ta1 and Ta2 each share edges with 10 Ta and 2 V, and corners with 4 Ta (Ta–C–Ta 179°) and 2 V. Through its 6 C, Ta3 shares edges with 9 Ta and 3 V, and corners with 6 Ta (Ta–C–Ta 179°). Through its 6 C, V shares edges with 12 Ta, and corners with 6 Ta.", "The relaxed crystal is itself among the listed phases, one from Alexandria."]}, "run_times": {"relaxation_and_ground_state": ["The learned potential PET-OMat, first guess at the structure, which DFT may not use (12 atoms): 8 s on 4 vCPUs (Intel Xeon).", "r²SCAN single point, 2 runs (12 atoms): 11 s (360 k-points, light settings) and 13 s (80 k-points, spin-polarised) on 4 vCPUs (AMD EPYC).", "r²SCAN single point, 13 runs (spin-polarised): from 9 s (12 atoms, 8×8×8 k-mesh, light settings) to 42 s (24 atoms, 400 k-points) on 16 vCPUs (AMD EPYC), summing to 4.2 min.", "r²SCAN relaxation, 5 runs (spin-polarised): from 22 s (12 atoms, 288 k-points, 7 steps) to 92 s (24 atoms, 400 k-points, 4 steps) on 16 vCPUs (AMD EPYC), summing to 3.2 min.", "r²SCAN single point with band energies (24 atoms, 400 k-points, bands at 450 k-points, spin-polarised): 81 s on 16 vCPUs (AMD EPYC).", "r²SCAN single point with density of states (24 atoms, 72 k-points, 576-point k-mesh for the density of states, spin-polarised): 30 s on 16 vCPUs (AMD EPYC).", "r²SCAN+SOC single point with density of states (24 atoms, 72 k-points, 576-point k-mesh for the density of states): 17 min on 16 vCPUs (AMD EPYC).", "Together these used 7.2 vCPU-hours."]}}